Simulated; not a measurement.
{"formula": "CaPr2B10O19", "space_group": "C2", "property": "electric field gradients and quadrupole couplings", "method": {"name": "r²SCAN", "program": "our DFT code", "known_error": "In our tests on 74 crystals, 83 quadrupole couplings of various elements lay typically 10% from the measured ones, and within 25% four times in five, though small ones can be far off."}, "notes": ["The gradients are for atoms at rest. Vzz is the tensor's principal value of largest size. A coupling is the size of eQVzz/h, for the isotope's tabulated quadrupole moment Q (Stone, IAEA, INDC(NDS)-0833, 2021). A site's number counts its element's sites in the structure's order.", "Any hyperfine field from the 4f moments of Pr is left out.", "The remaining notes are on the crystal's structure and ground state.", "Pr is calculated as trivalent, with its 4f electrons held in the core, so their moment and levels are left out. Its PAW file is pslibrary's, regenerated with an added f projector that was set by agreement with VASP.", "Pr's filled 4f level can really lie above the anions' bands, and narrow the gap greatly.", "The gap in r²SCAN is usually too narrow, unless a real 4f level lies inside it."], "caution": "Some of these results are doubtful; see the notes after them.", "values": {"sites": {"Ca": {"Vzz_1e21_V_per_m2": -3.16, "asymmetry": 0.44, "isotope": "43Ca", "quadrupole_coupling_size_MHz": 3.12, "highest_NQR_line_MHz": 0.654}, "Pr": {"Vzz_1e21_V_per_m2": null}, "B1": {"Vzz_1e21_V_per_m2": 2.67, "asymmetry": 0.09, "Vzz_axis": "at 88° to its shortest bond (to O)", "isotope": "11B", "quadrupole_coupling_size_MHz": 2.62, "highest_NQR_line_MHz": 1.31}, "B2": {"Vzz_1e21_V_per_m2": 0.4, "asymmetry": 1.0, "isotope": "11B", "quadrupole_coupling_size_MHz": 0.39, "highest_NQR_line_MHz": 0.225}, "B3": {"Vzz_1e21_V_per_m2": 0.41, "asymmetry": 0.3, "Vzz_axis": "at 52° to its shortest bond (to O)", "isotope": "11B", "quadrupole_coupling_size_MHz": 0.402, "highest_NQR_line_MHz": 0.204}, "B4": {"Vzz_1e21_V_per_m2": 0.76, "asymmetry": 0.13, "Vzz_axis": "towards a neighbouring O", "isotope": "11B", "quadrupole_coupling_size_MHz": 0.741, "highest_NQR_line_MHz": 0.372}, "B5": {"Vzz_1e21_V_per_m2": 2.46, "asymmetry": 0.46, "Vzz_axis": "at 89° to its shortest bond (to O)", "isotope": "11B", "quadrupole_coupling_size_MHz": 2.42, "highest_NQR_line_MHz": 1.25}, "O1": {"Vzz_1e21_V_per_m2": 9.62, "asymmetry": 0.42, "isotope": "17O", "quadrupole_coupling_size_MHz": 5.95, "highest_NQR_line_MHz": 1.73}, "O2": {"Vzz_1e21_V_per_m2": 8.32, "asymmetry": 0.7, "isotope": "17O", "quadrupole_coupling_size_MHz": 5.15, "highest_NQR_line_MHz": 1.43}, "O3": {"Vzz_1e21_V_per_m2": 7.4, "asymmetry": 0.47, "isotope": "17O", "quadrupole_coupling_size_MHz": 4.58, "highest_NQR_line_MHz": 1.32}, "O4": {"Vzz_1e21_V_per_m2": 8.2, "asymmetry": 0.88, "isotope": "17O", "quadrupole_coupling_size_MHz": 5.08, "highest_NQR_line_MHz": 1.37}, "O5": {"Vzz_1e21_V_per_m2": 7.05, "asymmetry": 0.5, "isotope": "17O", "quadrupole_coupling_size_MHz": 4.36, "highest_NQR_line_MHz": 1.25}, "O6": {"Vzz_1e21_V_per_m2": 8.48, "asymmetry": 0.18, "isotope": "17O", "quadrupole_coupling_size_MHz": 5.25, "highest_NQR_line_MHz": 1.57}, "O7": {"Vzz_1e21_V_per_m2": 8.47, "asymmetry": 0.4, "isotope": "17O", "quadrupole_coupling_size_MHz": 5.24, "highest_NQR_line_MHz": 1.53}, "O8": {"Vzz_1e21_V_per_m2": 7.85, "asymmetry": 0.82, "isotope": "17O", "quadrupole_coupling_size_MHz": 4.86, "highest_NQR_line_MHz": 1.33}, "O9": {"Vzz_1e21_V_per_m2": 5.36, "asymmetry": 0.81, "isotope": "17O", "quadrupole_coupling_size_MHz": 3.32, "highest_NQR_line_MHz": 0.905}, "O10": {"Vzz_1e21_V_per_m2": -8.88, "asymmetry": 0.76, "isotope": "17O", "quadrupole_coupling_size_MHz": 5.5, "highest_NQR_line_MHz": 1.51}}}, "structure": {"cell": {"a": 10.972, "b": 6.545, "c": 9.095, "beta": 91.59}, "sites": [["Ca", "2a", 0, -0.006, 0], ["Pr", "4c", 0.1602, 0.1762, 0.6412], ["B", "4c", 0.0404, 0.5019, 0.3406], ["B", "4c", 0.0688, 0.8711, 0.3744], ["B", "4c", 0.1132, 0.7394, 0.7706], ["B", "4c", 0.1748, 0.192, 0.2938], ["B", "4c", 0.2323, 0.2004, 0.0291], ["O", "2b", 0, 0.9447, 0.5], ["O", "4c", 0.0136, 0.8883, 0.754], ["O", "4c", 0.0713, 0.532, 0.7214], ["O", "4c", 0.0725, 0.3019, 0.3706], ["O", "4c", 0.1138, 0.6568, 0.3881], ["O", "4c", 0.1455, 0.179, 0.1379], ["O", "4c", 0.1476, 0.7329, 0.9272], ["O", "4c", 0.1806, 0.9914, 0.3663], ["O", "4c", 0.1922, 0.1798, 0.8898], ["O", "4c", 0.2141, 0.8062, 0.6802]], "relaxed_in": "r²SCAN", "starting_structure": "a calculated one from the Open Quantum Materials Database"}, "ground_state": {"method": "r²SCAN", "program": "our DFT code", "energy_above_hull_meV_per_atom": 0, "magnetic_order_without_4f_moments": "none"}, "notes_on_the_results": {"notes": ["In 10²¹ V/m², Vzz comes out as −10.4 (asymmetry 0.45) at Pr. That isn't given as a value, since the 4f electrons are frozen as a round shell, which leaves out their own gradient.", "By Löwdin's projections, B1's p orbital along the axis of Vzz holds 0.51 electrons, and the two across it 0.63 each on average; B4's p orbital along the axis of Vzz holds 0.56 electrons, and the two across it 0.60 each on average; B5's p orbital along the axis of Vzz holds 0.53 electrons, and the two across it 0.62 each on average. These counts move charge from anions to cations, so they compare only between sites with like neighbours, and to about 0.03 electron. In our tests an imbalance of under 0.2 electron followed the gradient poorly.", "Where the asymmetry is near 1, Vzz's sign and axis say little."]}, "run_times": {"this_property": ["Our DFT code, r²SCAN single point with electric field gradients (32 atoms, 120 k-points): 24 s on 16 vCPUs (Intel Xeon).", "Our DFT code, r²SCAN single point (32 atoms, 120 k-points): 30 s on 16 vCPUs (Intel Xeon).", "Together these used 14 vCPU-minutes."]}}